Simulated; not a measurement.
{"subject": "A step of wet etching: the Si–Si bond of Si(OH)–Si at a corner of a ten-atom cage cut from silicon and capped with H, as on a (111) face, attacked in water by OH⁻, with 3 further water molecules", "context": "The cluster is a free molecule that stands for one site of silicon, with no lattice to hold it. The etchant is met in TMAH, KOH and ammonia baths. Clusters and etchants are crossed systematically, so this needn't be a workable etch, and one step's rate isn't a film's etch rate.", "cluster_smiles": "O[Si:1]12[SiH2][SiH]3[SiH2][SiH]([SiH2][SiH]([SiH2]3)[SiH2:2]1)[SiH2]2", "etchant_smiles": "[OH-:3]", "numbered_atoms": "1 is the centre, 2 leaves it, and 3 or an atom like it attacks. Protons on N, O, S and halogens are free to move, so the names are of the starting forms.", "total_charge": -1, "method": {"search": "A learned potential (OrbMol-v2), with a correction for the solvent that we fitted to DFT, searched at random for the complexes, intermediates and saddles, with protons passing directly or by way of the other molecules. It kept only paths on which the named etchant breaks the named bond, though a water may bind the centre too, and which leave the cluster's other bonds whole. So an attack by another of the molecules, on another bond or on a capping group may be faster. Most of that search ran on a quicker network that we taught to copy the potential, which then refined the lowest. All structures are closed shells, so no path by way of radicals, or of the solid's own electrons and holes, was searched.", "structures_and_vibrations": "B3LYP-D4 in PySCF, in a C-PCM continuum of water with SMD's radii (but at least 2 Å for metals), then converged the lowest candidates, followed each saddle downhill to both its ends by relaxations in short steps, and gave the vibrations, by differences of its forces. Its basis is def2-SVP on H to F, and def2-TZVP on heavier atoms without the main groups' f functions, with diffuse functions on N, chalcogens and halogens. Every structure, vibration and energy here is from DFT or beyond. ", "energies": "Final energies are single points by PySCF, in the def2-TZVPD basis with density fitting, in SMD's continuum of water at 25 °C, with SMD18's radii for Br and I and at least 2 Å for each metal. Elements past Kr have def2's scalar-relativistic core potentials, and there is no other relativity, no spin–orbit coupling and no counterpoise correction. The second continuum is C-PCM, with 1.2 times the van der Waals radii (1.32 Å for H, and at least 2.4 Å for metals) and no surface tensions. The values in a vacuum are on the same structures. There most ions with two or more negative charges don't bind their last electrons, which only the basis holds in. CCSD(T) is a composite estimate of its basis limit in a vacuum, with ωB97M-V's solvation energy added: Hartree–Fock in quadruple zeta, MP2's correlation extrapolated from triple and quadruple zeta (both by PySCF), and Psi4's DLPNO-CCSD(T) less its local MP2 in triple zeta, with its normal cut-offs, but for a tight one on pairs and looser ones on triples. The bases are jun-cc-pV(n+d)Z for H, B to F and Al to Cl, cc-pwCVnZ for the d block, and aug-cc-pwCVnZ less its highest diffuse shell for the heavier p block, with core potentials from Cu on. The d block's outer cores and the heavier p block's d shells are correlated, and other cores are frozen. On 14 small reactions of ours, the local approximation was 0.014 eV (0.6% of their mean size) from canonical CCSD(T) on average, and at most 0.04 eV (3%), and bound every complex a little too weakly.", "charges_and_bond_orders": "Charges, Wiberg's bond orders (both in intrinsic atomic orbitals) and frontier levels are ωB97M-V's in SMD. Atoms are numbered by their lines in that point's own structure, and angles are in degrees.", "free_energies": "A free energy adds to each method's energy the zero-point and thermal terms of a rigid rotor and harmonic oscillator, with Grimme's free-rotor entropy for soft modes, at 1 mol/L. Each state is the lowest arrangement that was found for it, with no symmetry number or entropy of conformers, so values are for one bond. Changes of conformer and of hydrogen bonds, the moves of protons away from an intermediate's centre or within the reactants' and products' complexes, and a metal's uptake of water are all taken to be fast.", "barriers_and_rates": "The barrier is the largest rise in free energy along the path, from the separate reactants, their complex, or any intermediate that is reached before that rise's top. B3LYP-D4, with estimated thermal terms, judges which minima off the path are so reached. But where such a minimum seemed deep enough to raise the barrier, and its way in lay within about 30 kJ/mol of that top, ωB97M-V at 25 °C settles it for all methods. Every method's barrier is along the path that is lowest by ωB97M-V, which needn't be its own lowest. Rates are Eyring's, with no tunnelling or recrossing. The continuum is that of pure water at 25 °C at every temperature, which is a rough stand-in for a hot or concentrated bath, and its own entropy is counted in the energy. Bringing molecules together costs a gas's entropy here, so a barrier from the separate reactants probably grows too fast with temperature, by roughly 15 kJ/mol in 100 K, and these rates give no reliable activation energy."}, "known_errors": "These calculations missed their check against measurements, in every method. On 31 measured rates of molecules in water, ωB97M-V's barriers are 13 kJ/mol (17%) off on average, which is over a hundredfold in rate. It orders 49 of 53 clearly different pairs of molecules' rates rightly, but its differences are about as far off as the measured ones are large. Against 19 etch rates of Si, Ge and their compounds, each taken as one site's barrier, it's 27 kJ/mol (30%) off, and orders only 16 of 21 clear pairs rightly, so it doesn't predict selectivities. Its 22 activation energies are 30 kJ/mol (51%) too low on average. No molecule tested an oxidation, fluoride's attack on Si, or any bond of Si or Ge but Si–O, and nothing tested HfO₂, ZrO₂, a low-k film or any III–V compound but AlN. For Si–Si and Si–H bonds, ωB97M-V's barriers are 4 kJ/mol (5%) off on average against five etch rates of silicon, in baths with no oxidant. Water's own path also runs in such a bath, so a barrier above water's doesn't mean that this etchant slows the step. In our own tests, three new searches in place of the one, with an earlier and less thorough way of following them up, moved 102 barriers by 4 kJ/mol (6%) on average, 13 of them by over 10, and by at most 26. Converging and vibrating the structures again in a triple-zeta basis on every atom moved 21 smaller cases' barriers by 1.2 kJ/mol (1.4%) on average, and by at most 4. The forces leave out the grid's response. Adding it, on a finer grid, moved 34 structures' free energies by 0.3 kJ/mol on average (0.4% of a typical barrier), and by at most 3.", "separate_reactants": {"about": "The zero of every level is the cluster alone at 1 mol/L, and the etchant together with its waters at 1 mol/L, each in the continuum.", "cluster": {"centre": "Si2", "centre's_charge": 0.55, "centre's_neighbours": [{"atoms": "Si2–Si10", "group": "SiH₂(Si), which leaves", "length_ang": 2.346, "bond_order": 0.97, "charge": 0.21}, {"atoms": "Si2–O1", "group": "OH", "length_ang": 1.681, "bond_order": 0.74, "charge": -0.9, "hydrogen_bonds_accepted": 0, "angle_from_the_leaving_atom": 106}, {"atoms": "Si2–Si3", "group": "SiH₂(Si)", "length_ang": 2.354, "bond_order": 0.95, "charge": 0.19, "angle_from_the_leaving_atom": 109}, {"atoms": "Si2–Si11", "group": "SiH₂(Si)", "length_ang": 2.354, "bond_order": 0.95, "charge": 0.19, "angle_from_the_leaving_atom": 109}], "highest_filled_eV": -9.051, "lowest_empty_eV": 0.163}, "etchant_with_its_waters": {"molecules": "OH⁻ + 3 H₂O", "highest_filled_eV": -9.85}}, "mechanism": "associative: the centre takes a new group, and the bond breaks afterwards", "lowest_path_found": [{"point": "the reactants' complex", "molecules": "Si₁₀H₁₅O⁻ + 4 H₂O", "free_energy_at_25_C_kJ_per_mol": {"ωB97M-V": -18.1, "PBE0-D3(BJ)": -20.5, "r²SCAN-D4": -23.8, "LC-ωPBE-D3(BJ)": -14.7, "ωB97M-V in C-PCM": -20.7}, "energy_without_thermal_terms_by_ωB97M-V_kJ_per_mol": -82.3, "centre": "Si2", "centre's_charge": 0.59, "centre's_neighbours": [{"atoms": "Si2–Si10", "group": "SiH₂(Si), which leaves", "length_ang": 2.36, "bond_order": 0.93, "charge": 0.17}, {"atoms": "Si2–O1", "group": "O", "length_ang": 1.623, "bond_order": 0.89, "charge": -1.01, "hydrogen_bonds_accepted": 3, "angle_from_the_leaving_atom": 112}, {"atoms": "Si2–Si3", "group": "SiH₂(Si)", "length_ang": 2.36, "bond_order": 0.93, "charge": 0.17, "angle_from_the_leaving_atom": 107}, {"atoms": "Si2–Si11", "group": "SiH₂(Si)", "length_ang": 2.361, "bond_order": 0.93, "charge": 0.16, "angle_from_the_leaving_atom": 107}], "imaginary_modes_counted_as_real_per_cm": ["10i"]}, {"point": "saddle 1", "what": "Between the two ends of its descents, Si2–O15 forms and H16 moves from O15 to O1.", "unstable_mode_per_cm": "155i", "that_mode_mostly_changes": ["Si2–O15", "O15–H16"], "free_energy_at_25_C_kJ_per_mol": {"ωB97M-V": 39.6, "PBE0-D3(BJ)": 44.4, "r²SCAN-D4": 38.9, "LC-ωPBE-D3(BJ)": 48.4, "ωB97M-V in C-PCM": 36.9}, "energy_without_thermal_terms_by_ωB97M-V_kJ_per_mol": -32.7, "centre": "Si2", "centre's_charge": 0.63, "centre's_neighbours": [{"atoms": "Si2–Si10", "group": "SiH₂(Si), which leaves", "length_ang": 2.349, "bond_order": 0.94, "charge": 0.19}, {"atoms": "Si2–O1", "group": "OH", "length_ang": 1.687, "bond_order": 0.72, "charge": -0.9, "hydrogen_bonds_accepted": 0, "angle_from_the_leaving_atom": 119}, {"atoms": "Si2–Si3", "group": "SiH₂(Si)", "length_ang": 2.348, "bond_order": 0.94, "charge": 0.19, "angle_from_the_leaving_atom": 118}, {"atoms": "Si2–Si11", "group": "SiH₂(Si)", "length_ang": 2.399, "bond_order": 0.88, "charge": 0.13, "angle_from_the_leaving_atom": 100}, {"atoms": "Si2–O15", "group": "OH", "length_ang": 2.457, "bond_order": 0.15, "charge": -0.9, "hydrogen_bonds_accepted": 2, "angle_from_the_leaving_atom": 84}], "other_changing_bonds": [{"atoms": "O15–H16", "length_ang": 2.033, "bond_order": 0.04}]}, {"point": "intermediate 1", "what": "an adduct", "molecules": "Si₁₀H₁₇O₂⁻ + 3 H₂O", "free_energy_at_25_C_kJ_per_mol": {"ωB97M-V": 3.1, "PBE0-D3(BJ)": 12.2, "r²SCAN-D4": 10.8, "LC-ωPBE-D3(BJ)": 22.9, "ωB97M-V in C-PCM": 0.9}, "energy_without_thermal_terms_by_ωB97M-V_kJ_per_mol": -67.3, "centre": "Si2", "centre's_charge": 0.92, "centre's_neighbours": [{"atoms": "Si2–Si10", "group": "SiH₂(Si), which leaves", "length_ang": 2.886, "bond_order": 0.43, "charge": -0.18}, {"atoms": "Si2–O1", "group": "OH", "length_ang": 1.702, "bond_order": 0.68, "charge": -0.87, "hydrogen_bonds_accepted": 1, "angle_from_the_leaving_atom": 85}, {"atoms": "Si2–Si3", "group": "SiH₂(Si)", "length_ang": 2.342, "bond_order": 0.93, "charge": 0.17, "angle_from_the_leaving_atom": 83}, {"atoms": "Si2–Si11", "group": "SiH₂(Si)", "length_ang": 2.342, "bond_order": 0.93, "charge": 0.17, "angle_from_the_leaving_atom": 83}, {"atoms": "Si2–O13", "group": "OH", "length_ang": 1.759, "bond_order": 0.55, "charge": -0.86, "hydrogen_bonds_accepted": 2, "angle_from_the_leaving_atom": 177}]}, {"point": "saddle 2", "what": "Between the two ends of its descents, Si2–Si10 breaks and H16 moves from O1 to Si10.", "unstable_mode_per_cm": "1064i", "that_mode_mostly_changes": ["O1–H16", "Si10–H16"], "free_energy_at_25_C_kJ_per_mol": {"ωB97M-V": 25.3, "PBE0-D3(BJ)": 33.2, "r²SCAN-D4": 19.7, "LC-ωPBE-D3(BJ)": 47.2, "ωB97M-V in C-PCM": 23.7}, "energy_without_thermal_terms_by_ωB97M-V_kJ_per_mol": -25.8, "centre": "Si2", "centre's_charge": 1.1, "centre's_neighbours": [{"atoms": "Si2–Si10", "group": "SiH₂(Si), which leaves", "length_ang": 4.13, "bond_order": 0, "charge": -0.08}, {"atoms": "Si2–O1", "group": "OH", "length_ang": 1.622, "bond_order": 0.85, "charge": -0.98, "hydrogen_bonds_accepted": 1, "angle_from_the_leaving_atom": 40}, {"atoms": "Si2–Si3", "group": "SiH₂(Si)", "length_ang": 2.368, "bond_order": 0.9, "charge": 0.14, "angle_from_the_leaving_atom": 94}, {"atoms": "Si2–Si11", "group": "SiH₂(Si)", "length_ang": 2.37, "bond_order": 0.9, "charge": 0.13, "angle_from_the_leaving_atom": 90}, {"atoms": "Si2–O13", "group": "OH", "length_ang": 1.699, "bond_order": 0.69, "charge": -0.84, "hydrogen_bonds_accepted": 2, "angle_from_the_leaving_atom": 149}], "other_changing_bonds": [{"atoms": "O1–H16", "length_ang": 1.245, "bond_order": 0.38}, {"atoms": "Si10–H16", "length_ang": 1.836, "bond_order": 0.55}]}, {"point": "the products' complex", "molecules": "Si₁₀H₁₇O₂⁻ + 3 H₂O", "free_energy_at_25_C_kJ_per_mol": {"ωB97M-V": -83.1, "PBE0-D3(BJ)": -58.8, "r²SCAN-D4": -76.0, "LC-ωPBE-D3(BJ)": -63.6, "ωB97M-V in C-PCM": -82.7}, "energy_without_thermal_terms_by_ωB97M-V_kJ_per_mol": -145.2, "centre": "Si2", "centre's_charge": 1.12, "centre's_neighbours": [{"atoms": "Si2–Si10", "group": "SiH₃(Si), which leaves", "length_ang": 4.596, "bond_order": 0, "charge": 0.41}, {"atoms": "Si2–O1", "group": "O", "length_ang": 1.603, "bond_order": 0.95, "charge": -1.07, "hydrogen_bonds_accepted": 2}, {"atoms": "Si2–Si3", "group": "SiH₂(Si)", "length_ang": 2.369, "bond_order": 0.89, "charge": 0.14}, {"atoms": "Si2–Si11", "group": "SiH₂(Si)", "length_ang": 2.379, "bond_order": 0.86, "charge": 0.08}, {"atoms": "Si2–O15", "group": "OH", "length_ang": 1.679, "bond_order": 0.71, "charge": -0.94, "hydrogen_bonds_accepted": 0}]}], "barrier": {"at_25_C_kJ_per_mol": {"ωB97M-V": 57.6, "PBE0-D3(BJ)": 64.9, "r²SCAN-D4": 62.7, "LC-ωPBE-D3(BJ)": 63.1, "ωB97M-V in C-PCM": 57.6}, "range_over_the_methods_kJ_per_mol": 7.3, "that_range_as_percent_of_ωB97M-V's_barrier": 13, "by_ωB97M-V_it_runs": "from the reactants' complex to saddle 1", "its_parts_by_ωB97M-V_kJ_per_mol": {"energy_in_a_vacuum": 30.1, "the_continuum": 19.5, "zero_point_energy": -0.2, "thermal_enthalpy": -5.0, "minus_T_times_entropy": 13.3}, "the_same_rise_by_the_structures'_B3LYP-D4_kJ_per_mol": 74.2}, "rates": [{"celsius": 25, "barrier_by_ωB97M-V_kJ_per_mol": 57.6, "log10_of_the_rate_per_second_with_1_mol_per_L_of_etchant": {"ωB97M-V": 2.7, "PBE0-D3(BJ)": 1.4, "r²SCAN-D4": 1.8, "LC-ωPBE-D3(BJ)": 1.7, "ωB97M-V in C-PCM": 2.7}, "log10_of_the_dilute_rate_constant_from_the_separate_reactants_by_ωB97M-V_L_per_mol_s": 5.9}, {"celsius": 80, "barrier_by_ωB97M-V_kJ_per_mol": 59.4, "log10_of_the_rate_per_second_with_1_mol_per_L_of_etchant": {"ωB97M-V": 4.1, "PBE0-D3(BJ)": 3.0, "r²SCAN-D4": 3.3, "LC-ωPBE-D3(BJ)": 3.3, "ωB97M-V in C-PCM": 4.1}}], "net_reaction": {"about": "That bond's reaction with the neutral reagent, between separate molecules in the continuum with no explicit water, each at 1 mol/L but for water, which is pure. Against eight measured equilibria, ωB97M-V's net reactions are 28 kJ/mol (109%) too favourable for the four in which HF replaces a borate's OH, and 6 (47%) off on average for the rest.", "smiles": "O + O[Si]12[SiH2][SiH]3[SiH2][SiH]([SiH2][SiH]([SiH2]3)[SiH2]1)[SiH2]2 >> O[Si]1(O)[SiH2][SiH]2[SiH2][SiH]([SiH3])[SiH2][SiH]([SiH2]2)[SiH2]1", "free_energy_at_25_C_kJ_per_mol": {"ωB97M-V": -58.8, "PBE0-D3(BJ)": -37.1, "r²SCAN-D4": -52.6, "LC-ωPBE-D3(BJ)": -41.7, "CCSD(T)": -49.3, "ωB97M-V in C-PCM": -61.9}, "energy_without_thermal_terms_by_ωB97M-V_kJ_per_mol": -76.6}, "other_saddles_or_held_points": {"about": "These are the structures' own B3LYP-D4 energies, with no thermal terms, above the reactants' complex. None is on the paths above.", "list": [{"between": ["the products' complex", "an intermediate with the bond broken and a new group on the centre"], "is_a_saddle": true, "energy_kJ_per_mol": 50.9, "changing_bonds_ang": ["O–H 1.23", "Si–H 1.85"]}, {"between": ["the reactants' complex", "an intermediate with the bond broken and a new group on the centre"], "is_a_saddle": true, "energy_kJ_per_mol": 89.4, "changing_bonds_ang": ["Si–Si 2.41", "Si–O 2.57", "O–H 1.36", "O–H 1.10"]}]}, "starts_in_the_search": 28394, "series": ["A bond at a corner of a ten-atom cage cut from silicon and capped with H, as on a (111) face, in which what changes is the centre's groups", "Si–Si bonds of a centre with OH in cages cut from silicon, in which what changes is the site", "M(OH)–M′ in a ten-atom cage, as on a (111) face, in which what changes is the elements", "Si(OH)–Si at a corner of a ten-atom cage cut from silicon and capped with H, as on a (111) face with each etchant"], "structures_ang": {"the separate cluster": ["O -0.204 -1.137 -3.693", "Si -0.153 -0.662 -2.081", "Si -1.852 0.890 -1.586", "Si -1.662 1.619 0.638", "Si -1.861 -0.221 2.080", "Si -0.174 -1.782 1.607", "Si 1.921 -0.771 1.915", "Si 2.133 1.068 0.473", "Si 0.438 2.621 0.945", "Si 1.940 0.347 -1.755", "Si -0.368 -2.497 -0.622", "H -1.012 -1.572 -4.009", "H -1.753 2.056 -2.509", "H -3.186 0.258 -1.796", "H -2.740 2.609 0.932", "H -3.199 -0.854 1.909", "H -1.745 0.231 3.494", "H -0.305 -2.957 2.518", "H 2.060 -0.318 3.327", "H 3.004 -1.756 1.640", "H 3.468 1.706 0.664", "H 0.571 3.803 0.047", "H 0.571 3.095 2.350", "H 3.023 -0.627 -2.067", "H 2.088 1.509 -2.676", "H 0.688 -3.506 -0.920", "H -1.691 -3.151 -0.827"], "the reactants' complex": ["O -0.528 0.656 2.359", "Si -0.063 0.349 0.834", "Si 2.151 -0.464 0.750", "Si 2.861 -0.912 -1.443", "Si 1.448 -2.525 -2.395", "Si -0.763 -1.740 -2.395", "Si -0.858 0.222 -3.677", "Si 0.534 1.855 -2.728", "Si 2.739 1.054 -2.717", "Si -0.154 2.278 -0.522", "Si -1.434 -1.277 -0.192", "O 1.110 2.193 3.783", "O -3.648 -1.182 3.319", "O -3.028 1.479 2.625", "O -0.902 -1.484 3.871", "H 0.498 1.612 3.242", "H 2.268 -1.716 1.555", "H 3.083 0.528 1.365", "H 4.266 -1.419 -1.443", "H 1.882 -2.822 -3.790", "H 1.537 -3.794 -1.618", "H -1.653 -2.773 -3.005", "H -0.427 -0.062 -5.076", "H -2.260 0.725 -3.733", "H 0.463 3.104 -3.543", "H 3.648 2.085 -2.140", "H 3.190 0.787 -4.112", "H -1.546 2.819 -0.552", "H 0.710 3.353 0.049", "H -2.854 -0.818 -0.217", "H -1.407 -2.548 0.589", "H 1.988 2.036 3.407", "H -3.567 -0.242 3.042", "H -2.720 -1.421 3.539", "H -3.318 1.757 1.744", "H -2.066 1.209 2.507", "H -0.709 -0.680 3.298", "H -0.470 -2.223 3.419"], "saddle 1": ["O 2.572 1.873 -0.558", "Si 1.090 1.075 -0.450", "Si 1.166 -1.263 -0.249", "Si -0.937 -2.236 -0.649", "Si -1.476 -1.975 -2.916", "Si -1.503 0.314 -3.415", "Si -3.259 1.258 -2.182", "Si -2.755 1.069 0.100", "Si -2.577 -1.199 0.667", "Si -0.734 2.201 0.511", "Si 0.540 1.286 -2.775", "O 4.134 -0.269 2.284", "O 2.649 -1.905 4.030", "O 0.407 -0.319 3.472", "O 1.925 1.019 1.861", "H 2.979 1.839 0.328", "H 1.677 -1.768 1.051", "H 2.091 -1.776 -1.305", "H -0.883 -3.689 -0.309", "H -0.460 -2.679 -3.749", "H -2.802 -2.590 -3.211", "H -1.759 0.505 -4.874", "H -4.543 0.567 -2.493", "H -3.429 2.697 -2.531", "H -3.844 1.693 0.909", "H -2.215 -1.331 2.109", "H -3.891 -1.877 0.480", "H -0.855 3.537 -0.149", "H -0.621 2.458 1.971", "H 0.477 2.725 -3.182", "H 1.595 0.670 -3.639", "H 4.344 -0.714 1.451", "H 3.258 -1.416 3.431", "H 1.791 -1.444 3.890", "H -0.306 -0.734 2.964", "H 0.959 0.216 2.795", "H 1.912 1.911 2.238", "H 3.287 0.271 2.092"], "intermediate 1": ["O -2.092 -0.120 -2.243", "Si -1.012 0.402 -1.035", "Si -1.996 0.946 1.020", "Si -0.632 0.583 2.902", "Si 1.609 1.035 2.393", "Si 2.384 -0.482 0.784", "Si 2.134 -2.659 1.621", "Si -0.154 -3.044 1.928", "Si -0.811 -1.625 3.671", "Si -1.228 -2.295 -0.033", "Si 1.245 -0.185 -1.254", "O 0.408 2.346 -4.160", "O -0.850 2.007 -1.738", "O -0.955 -0.039 -4.836", "O 0.911 3.835 -0.634", "H -2.485 -0.994 -2.105", "H -2.405 2.387 1.068", "H -3.257 0.169 1.205", "H -1.076 1.526 3.974", "H 2.440 0.932 3.627", "H 1.750 2.435 1.896", "H 3.832 -0.205 0.533", "H 2.925 -2.804 2.879", "H 2.709 -3.621 0.636", "H -0.354 -4.465 2.361", "H 0.017 -1.797 4.901", "H -2.227 -1.881 4.065", "H -2.663 -2.717 0.215", "H -0.802 -3.351 -1.034", "H 1.359 -1.444 -2.044", "H 2.031 0.837 -2.017", "H 1.352 2.191 -4.009", "H -0.004 2.257 -3.265", "H -1.681 2.497 -1.847", "H -0.417 0.775 -4.729", "H -1.400 -0.124 -3.966", "H 0.283 3.165 -0.993", "H 1.111 3.525 0.262"], "saddle 2": ["O -1.729 -0.179 -1.579", "Si -0.791 0.979 -0.939", "Si -1.513 1.603 1.229", "Si -0.483 0.471 3.010", "Si 1.839 0.644 2.734", "Si 2.466 -0.547 0.815", "Si 1.915 -2.808 1.122", "Si -0.353 -3.231 1.559", "Si -1.077 -1.787 3.265", "Si -1.673 -3.017 -0.384", "Si 1.515 0.454 -1.086", "O 0.131 1.996 -4.495", "O -0.880 2.377 -1.901", "O -1.133 -0.561 -4.273", "O 0.621 4.534 -0.824", "H -1.708 -1.325 -1.095", "H -1.203 3.051 1.428", "H -2.995 1.459 1.326", "H -0.873 1.181 4.267", "H 2.540 0.085 3.925", "H 2.235 2.076 2.612", "H 3.951 -0.462 0.658", "H 2.758 -3.294 2.254", "H 2.348 -3.572 -0.085", "H -0.376 -4.597 2.181", "H -0.505 -2.217 4.576", "H -2.561 -1.873 3.406", "H -2.984 -3.608 0.087", "H -1.125 -4.139 -1.239", "H 1.734 -0.429 -2.268", "H 2.284 1.709 -1.335", "H 1.096 1.949 -4.427", "H -0.173 2.225 -3.589", "H -1.762 2.764 -2.030", "H -0.655 0.274 -4.462", "H -1.376 -0.473 -3.321", "H 0.116 3.801 -1.235", "H 0.376 4.489 0.113"], "the products' complex": ["O -2.944 -0.274 -0.978", "Si -1.517 0.457 -1.000", "Si 0.042 -0.586 -2.446", "Si 2.263 0.152 -2.148", "Si 2.356 2.041 -0.759", "Si 1.502 1.517 1.362", "Si 2.832 -0.176 2.296", "Si 2.831 -2.105 0.960", "Si 3.570 -1.548 -1.198", "Si 0.705 -3.091 0.898", "Si -0.747 0.822 1.221", "O -4.855 1.243 -0.006", "O -3.409 3.532 -0.324", "O -3.414 -2.200 0.795", "O -1.543 1.998 -1.664", "H -0.278 -2.174 0.277", "H 0.027 -2.073 -2.350", "H -0.341 -0.256 -3.853", "H 2.863 0.497 -3.473", "H 3.771 2.495 -0.633", "H 1.584 3.162 -1.365", "H 1.618 2.720 2.239", "H 2.337 -0.513 3.661", "H 4.239 0.299 2.435", "H 3.770 -3.105 1.551", "H 3.535 -2.757 -2.069", "H 4.991 -1.104 -1.106", "H 0.738 -4.347 0.101", "H 0.237 -3.415 2.272", "H -1.569 1.924 1.810", "H -0.928 -0.348 2.129", "H -2.737 -2.103 1.481", "H -3.997 2.757 -0.124", "H -3.054 3.804 0.536", "H -3.204 -1.478 0.132", "H -4.140 0.622 -0.365", "H -2.151 2.634 -1.210", "H -4.983 0.975 0.916"]}, "run_times": ["search by a learned potential (OrbMol-v2) plus a model of solvation, 3 runs (38 atoms): 1,019 to 1,092 s each on 32 vCPUs (AMD EPYC).", "convergence of saddles, with the descents to their ends, by B3LYP-D4 in C-PCM water, in PySCF, 12 runs (38 atoms): 1,018 to 4,137 s each on 16 vCPUs (AMD EPYC, Intel Xeon).", "relaxation of the lowest candidates by B3LYP-D4 in C-PCM water, in PySCF, 7 runs (27 to 38 atoms): 78 to 1,990 s each on 16 vCPUs (AMD EPYC, Intel Xeon).", "vibrations by B3LYP-D4 in C-PCM water, in PySCF, 14 runs (27 to 38 atoms): 783 to 1,986 s each on 32 vCPUs (AMD EPYC, Intel Xeon).", "def2-TZVPD single points in PySCF, in four functionals in SMD water, and in ωB97M-V also in C-PCM and a vacuum, 7 runs (38 atoms): 606 to 1,462 s each on 16 vCPUs (AMD EPYC, Intel Xeon).", "search by a learned potential (OrbMol-v2) plus a model of solvation, 3 runs (11 to 30 atoms): 60 to 298 s each on 16 vCPUs (AMD EPYC, Intel Xeon).", "relaxation of the lowest candidates by B3LYP-D4 in C-PCM water, in PySCF, 2 runs (3 to 11 atoms): 17 to 108 s each on 4 vCPUs (AMD EPYC).", "vibrations by B3LYP-D4 in C-PCM water, in PySCF, 2 runs (3 to 11 atoms): 7 to 101 s each on 4 vCPUs (AMD EPYC).", "search by a learned potential (OrbMol-v2) plus a model of solvation (3 atoms): 10 s on 4 vCPUs (AMD EPYC).", "def2-TZVPD single points in PySCF, in four functionals in SMD water, and in ωB97M-V also in C-PCM and a vacuum, 2 runs (27 to 30 atoms): 598 to 897 s each on 8 vCPUs (AMD EPYC).", "def2-TZVPD single points in PySCF, in four functionals in SMD water, and in ωB97M-V also in C-PCM and a vacuum, 2 runs (3 to 11 atoms): 18 to 74 s each on 4 vCPUs (AMD EPYC)."]}